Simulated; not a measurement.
{"material": "amorphous Sc₀.₆Zr₀.₄O₁.₇ on Si", "family": "amorphous insulators on silicon, germanium and other cubic channels", "design": {"channel": "Si", "host": "Sc", "guest": "Zr", "share": 0.4, "nitrogen": 0}, "what": "one periodic stack of amorphous Sc₀.₆Zr₀.₄O₁.₇ and Si(001), with two interfaces", "formula": "Sc26Zr17O89Si88", "method": "A stack is periodic, with two abrupt interfaces on Si(001), and has no native oxide, interlayer, hydrogen or fixed charge. The insulator has just enough extra anions to take the electrons of the faces' cut bonds. The insulator was melted and quenched between the faces by the learned potential PET-MAD, with every mass set to 25 u, under restraints that keep the channel whole, its back bonds free of anions, the anions apart and the film unpolarised. Then r²SCAN relaxed it for up to about eight steps at one k-point, with the channel's inner planes held, and lined up the two sides by the potentials at their atoms. The insulator's edges are medians over 6 cells of the glass alone, which PET-MAD quenched and r²SCAN relaxed. They are from PBE0 with 1/ε∞ of exact exchange, in one snapshot of PET-MAD's zero-point and 300 K vibrations. The channel's edges are HSE06's at r²SCAN's lattice, with the valence edge raised as spin–orbit coupling raises r²SCAN's. The code is our DFT code, but for the channel's lattice and spin–orbit shift and the glass's ε∞, which are VASP's.", "check_against_measurements": {"summary": "This method failed its check, against internal photoemission from one group on 12 channels and photoemission from seven groups on silicon. Between channels, a change in the insulator's conduction edge over the channel's valence edge was 0.68 eV off (root mean square), where 0.5 was allowed and predicting no change gives 0.70. A change of insulator was 0.69 eV off for electrons, against 0.64, and 0.87 for holes, against 0.92. Without silica, both were about twice as far off as predicting no change. Against internal photoemission, the conduction edges of insulators other than silica lay 0.5 eV too low on silicon, on average, and 0.5 eV too high on germanium. Barriers for holes were 0.7 eV too high on average, and Al₂O₃'s and HfO₂'s on silicon 0.9 to 2.3 eV too high. Nine of the alloy channels weren't compared, SiGe among them. The channel's gap, which the barrier for electrons subtracts, is unchecked, as are the density, the permittivity and the bonds.", "properties": {}}, "caveats": ["The potential feels no long-range field, and it sets where the ions near the interface end up, and so the interface's dipole. Melting eight pairs again in r²SCAN moved their mean barriers by up to 0.7 eV, and the standard errors leave that out.", "A stack has a gap if r²SCAN gives it over 0.3 eV at its one k-point. The others are averaged in, and the mean is unsound if they are the majority.", "By our own rule, a cell is partly crystallised if its cations' strongest Bragg peak is over half a perfect crystal's. Glassy ones have 0.15 to 0.4 of it, and some lie between.", "The hybrid's gaps of these glasses can miss those of real films by about 2 eV either way. Silica's is 9.9 eV against a measured 8.9 (Afanas'ev and Stesmans, 2000)."], "against_photoemission": "This very pair wasn't compared. In the check's Sc₂O₃ on Si, the insulator's conduction edge over the channel's valence edge is 0.33 eV below one group's measured value, and the barrier for holes is 0.51 eV above what follows from that group's gap of the insulator. This design may miss by another amount.", "this_stack": {"electron_barrier_ev": 1.098, "hole_barrier_ev": 3.421, "r2scan_gap_at_one_k_point_ev": 1.269}, "mean_of_all_stacks": {"electron_barrier_ev": 1.324, "hole_barrier_ev": 3.195, "percent_with_a_gap": 100.0}, "partly_crystallised": false, "strongest_bragg_peak_of_the_cations": 0.411, "mean_atom_of_the_channel_faces": {"bonds_to_insulator_anions": 2.0, "bonds_to_insulator_cations": 0.0, "bonds_along_the_face": 0.0, "share_with_under_four_bonds": 0.0}, "largest_force_left_ev_angstrom": 0.112, "quench_ps": 13.8, "structure_from_learned_potential": {"lattice_angstrom": [[10.88, 0.0, 0.0], [0.0, 10.88, 0.0], [0.0, 0.0, 31.372]], "sites_fractional": [["Si", 0.9793, 0.9748, 0.4398], ["Si", 0.2613, 0.2651, 0.4286], ["Si", 0.0126, 0.5065, 0.4352], ["Si", 0.2249, 0.7118, 0.4404], ["Si", 0.5094, 0.0075, 0.4254], ["Si", 0.7148, 0.2142, 0.4316], ["Si", 0.4615, 0.4758, 0.4354], ["Si", 0.7694, 0.7642, 0.439], ["Si", 0.1212, 0.3767, 0.3881], ["Si", 0.3725, 0.126, 0.3862], ["Si", 0.1249, 0.8679, 0.3967], ["Si", 0.366, 0.6205, 0.391], ["Si", 0.618, 0.3747, 0.3938], ["Si", 0.8742, 0.1169, 0.3931], ["Si", 0.6311, 0.8657, 0.3901], ["Si", 0.8753, 0.6245, 0.3932], ["Si", 0.9957, 0.2463, 0.348], ["Si", 0.2444, 0.9936, 0.3483], ["Si", 1.0, 0.7494, 0.3489], ["Si", 0.2468, 0.4995, 0.3454], ["Si", 0.5008, 0.2525, 0.3459], ["Si", 0.7507, 0.9966, 0.3469], ["Si", 0.4974, 0.7459, 0.3482], ["Si", 0.7484, 0.4992, 0.3496], ["Si", 0.125, 0.125, 0.3034], ["Si", 0.375, 0.375, 0.3034], ["Si", 0.125, 0.625, 0.3034], ["Si", 0.375, 0.875, 0.3034], ["Si", 0.625, 0.125, 0.3034], ["Si", 0.875, 0.375, 0.3034], ["Si", 0.625, 0.625, 0.3034], ["Si", 0.875, 0.875, 0.3034], ["Si", 0.0, 0.0, 0.2601], ["Si", 0.25, 0.25, 0.2601], ["Si", 0.0, 0.5, 0.2601], ["Si", 0.25, 0.75, 0.2601], ["Si", 0.5, 0.0, 0.2601], ["Si", 0.75, 0.25, 0.2601], ["Si", 0.5, 0.5, 0.2601], ["Si", 0.75, 0.75, 0.2601], ["Si", 0.125, 0.375, 0.2167], ["Si", 0.375, 0.125, 0.2167], ["Si", 0.125, 0.875, 0.2167], ["Si", 0.375, 0.625, 0.2167], ["Si", 0.625, 0.375, 0.2167], ["Si", 0.875, 0.125, 0.2167], ["Si", 0.625, 0.875, 0.2167], ["Si", 0.875, 0.625, 0.2167], ["Si", 0.0, 0.25, 0.1734], ["Si", 0.25, 0.0, 0.1734], ["Si", 0.0, 0.75, 0.1734], ["Si", 0.25, 0.5, 0.1734], ["Si", 0.5, 0.25, 0.1734], ["Si", 0.75, 0.0, 0.1734], ["Si", 0.5, 0.75, 0.1734], ["Si", 0.75, 0.5, 0.1734], ["Si", 0.125, 0.125, 0.13], ["Si", 0.375, 0.375, 0.13], ["Si", 0.125, 0.625, 0.13], ["Si", 0.375, 0.875, 0.13], ["Si", 0.625, 0.125, 0.13], ["Si", 0.875, 0.375, 0.13], ["Si", 0.625, 0.625, 0.13], ["Si", 0.875, 0.875, 0.13], ["Si", 0.0031, 0.001, 0.0843], ["Si", 0.2482, 0.2532, 0.0854], ["Si", 0.9938, 0.5076, 0.0859], ["Si", 0.2524, 0.7518, 0.085], ["Si", 0.5021, 0.9978, 0.0877], ["Si", 0.7567, 0.2489, 0.0879], ["Si", 0.4989, 0.5032, 0.0849], ["Si", 0.7503, 0.7509, 0.0842], ["Si", 0.1282, 0.3924, 0.0435], ["Si", 0.3778, 0.1213, 0.0454], ["Si", 0.1306, 0.8785, 0.0399], ["Si", 0.385, 0.6376, 0.0388], ["Si", 0.6367, 0.3782, 0.0464], ["Si", 0.8868, 0.1375, 0.0411], ["Si", 0.6296, 0.8835, 0.0414], ["Si", 0.8711, 0.6289, 0.0376], ["Si", 0.9878, 0.2933, 0.9981], ["Si", 0.2807, 0.9847, 0.9972], ["Si", 0.0165, 0.7431, 0.9956], ["Si", 0.2304, 0.5403, 0.9985], ["Si", 0.5269, 0.2326, 0.009], ["Si", 0.7376, 0.0348, 0.0011], ["Si", 0.4944, 0.783, 0.9931], ["Si", 0.7597, 0.4786, 0.994], ["O", 0.2656, 0.2618, 0.5509], ["O", 0.023, 0.0097, 0.4888], ["O", 0.8541, 0.2374, 0.7292], ["O", 0.4803, 0.0477, 0.5409], ["Zr", 0.5497, 0.1501, 0.6664], ["O", 0.6097, 0.1061, 0.4487], ["Sc", 0.6473, 0.1165, 0.5196], ["O", 0.8983, 0.245, 0.6373], ["O", 0.6896, 0.4648, 0.5359], ["O", 0.5618, 0.7428, 0.9494], ["Sc", 0.2184, 0.8639, 0.8295], ["O", 0.6807, 0.0844, 0.6319], ["Zr", 0.4918, 0.9192, 0.7501], ["O", 0.9469, 0.7325, 0.5395], ["O", 0.6709, 0.9476, 0.8853], ["O", 0.1198, 0.6359, 0.9837], ["O", 0.2889, 0.7467, 0.4872], ["O", 0.4275, 0.4329, 0.7235], ["Zr", 0.1568, 0.3884, 0.9147], ["Sc", 0.3867, 0.7969, 0.6433], ["O", 0.3055, 0.6901, 0.7691], ["O", 0.7592, 0.5027, 0.8385], ["O", 0.1844, 0.1996, 0.4655], ["O", 0.3495, 0.8882, 0.7051], ["O", 0.3838, 0.8821, 0.9822], ["O", 0.4494, 0.0508, 0.8865], ["O", 0.8116, 0.706, 0.8872], ["O", 0.6895, 0.5086, 0.9495], ["Sc", 0.4774, 0.3815, 0.9165], ["O", 0.7701, 0.0068, 0.5392], ["Sc", 0.6066, 0.39, 0.5858], ["O", 0.4466, 0.4915, 0.5786], ["Sc", 0.595, 0.3967, 0.7494], ["O", 0.3532, 0.7756, 0.8595], ["O", 0.1135, 0.8988, 0.7726], ["Sc", 0.6673, 0.6491, 0.7933], ["O", 0.2354, 0.01, 0.5428], ["O", 0.1993, 0.1563, 0.6231], ["O", 0.1159, 0.9033, 0.6774], ["O", 0.0291, 0.4758, 0.8776], ["O", 0.7096, 0.2414, 0.5629], ["Sc", 0.2428, 0.0477, 0.6743], ["O", 0.7024, 0.6982, 0.5908], ["O", 0.9145, 0.9596, 0.8563], ["O", 0.9912, 0.511, 0.7908], ["O", 0.6069, 0.2818, 0.8851], ["O", 0.1092, 0.1667, 0.7004], ["Zr", 0.3537, 0.1248, 0.5844], ["O", 0.8906, 0.0247, 0.7672], ["Sc", 0.7788, 0.632, 0.5383], ["Sc", 0.1199, 0.551, 0.6655], ["Sc", 0.0771, 0.28, 0.6462], ["O", 0.4374, 0.9377, 0.4632], ["O", 0.3657, 0.3626, 0.4461], ["Sc", 0.2893, 0.3082, 0.7207], ["O", 0.7203, 0.7087, 0.483], ["O", 0.8346, 0.7394, 0.6729], ["Zr", 0.0012, 0.1738, 0.7529], ["O", 0.323, 0.2956, 0.9013], ["Sc", 0.6432, 0.6393, 0.9057], ["O", 0.8451, 0.7167, 0.7859], ["Sc", 0.4311, 0.6206, 0.7265], ["Sc", 0.2803, 0.4029, 0.5894], ["Zr", 0.5205, 0.9082, 0.8499], ["Sc", 0.7177, 0.1074, 0.7594], ["Zr", 0.2816, 0.1143, 0.8964], ["O", 0.5598, 0.7513, 0.7508], ["O", 0.4033, 0.772, 0.5651], ["Sc", 0.9275, 0.609, 0.8484], ["O", 0.8708, 0.8731, 0.4537], ["Zr", 0.1949, 0.7852, 0.7276], ["O", 0.1647, 0.0166, 0.8597], ["Sc", 0.9111, 0.5783, 0.7378], ["Zr", 0.9784, 0.8253, 0.6449], ["Zr", 0.1052, 0.3924, 0.819], ["Zr", 0.3926, 0.6078, 0.5323], ["Sc", 0.808, 0.3521, 0.678], ["O", 0.6255, 0.1341, 0.9833], ["O", 0.3816, 0.9864, 0.6297], ["O", 0.1614, 0.2895, 0.7694], ["O", 0.0655, 0.276, 0.9534], ["Zr", 0.9443, 0.8668, 0.8021], ["O", 0.2378, 0.0545, 0.9538], ["O", 0.6341, 0.2813, 0.6989], ["O", 0.2826, 0.6676, 0.6788], ["O", 0.1178, 0.6082, 0.4519], ["O", 0.6173, 0.9815, 0.7974], ["O", 0.9613, 0.8081, 0.9541], ["Sc", 0.9205, 0.9084, 0.5335], ["O", 0.4665, 0.3097, 0.9718], ["O", 0.7263, 0.5214, 0.7332], ["O", 0.3755, 0.1561, 0.7012], ["O", 0.6989, 0.4617, 0.6367], ["O", 0.2567, 0.4853, 0.8382], ["O", 0.1079, 0.4458, 0.608], ["O", 0.9437, 0.249, 0.8143], ["O", 0.9634, 0.2165, 0.5464], ["O", 0.7868, 0.0044, 0.9533], ["O", 0.4685, 0.2515, 0.6123], ["O", 0.823, 0.19, 0.8867], ["Zr", 0.3972, 0.608, 0.8358], ["O", 0.0526, 0.6774, 0.7126], ["Sc", 0.0585, 0.5923, 0.5646], ["O", 0.8711, 0.3796, 0.9835], ["Sc", 0.8263, 0.1167, 0.5964], ["O", 0.38, 0.9399, 0.8002], ["O", 0.753, 0.2461, 0.4803], ["O", 0.5232, 0.6994, 0.6664], ["O", 0.4902, 0.5401, 0.8854], ["O", 0.6041, 0.0316, 0.7158], ["Sc", 0.1235, 0.1559, 0.521], ["Sc", 0.8456, 0.8728, 0.9099], ["Sc", 0.9844, 0.1325, 0.8638], ["O", 0.9617, 0.458, 0.6887], ["O", 0.2313, 0.5384, 0.5441], ["O", 0.9445, 0.433, 0.4734], ["O", 0.0717, 0.6881, 0.6204], ["O", 0.1285, 0.2514, 0.8683], ["O", 0.4786, 0.5477, 0.4804], ["O", 0.6648, 0.2653, 0.7918], ["Sc", 0.6639, 0.11, 0.913], ["O", 0.5825, 0.7275, 0.8431], ["O", 0.2735, 0.4844, 0.9523], ["Zr", 0.6924, 0.646, 0.6484], ["O", 0.0535, 0.7538, 0.8369], ["Zr", 0.366, 0.9049, 0.52], ["O", 0.9092, 0.5002, 0.5572], ["Zr", 0.7491, 0.3207, 0.8456], ["Zr", 0.8505, 0.3526, 0.5249], ["O", 0.2196, 0.3919, 0.672], ["O", 0.9396, 0.9496, 0.5995], ["O", 0.5166, 0.5378, 0.7888]]}, "structure_after_r2scan": {"lattice_angstrom": [[10.88, 0.0, 0.0], [0.0, 10.88, 0.0], [0.0, 0.0, 31.372]], "sites_fractional": [["Si", 0.977, 0.975, 0.4382], ["Si", 0.2612, 0.2646, 0.4291], ["Si", 0.0114, 0.5088, 0.4361], ["Si", 0.2234, 0.7117, 0.4399], ["Si", 0.5076, 0.0072, 0.4247], ["Si", 0.714, 0.2136, 0.4306], ["Si", 0.4595, 0.4744, 0.4361], ["Si", 0.7674, 0.7651, 0.4365], ["Si", 0.1203, 0.377, 0.3895], ["Si", 0.3704, 0.1258, 0.3864], ["Si", 0.1247, 0.8684, 0.3966], ["Si", 0.3652, 0.6192, 0.3916], ["Si", 0.617, 0.3755, 0.3942], ["Si", 0.873, 0.1176, 0.3923], ["Si", 0.6289, 0.8667, 0.3893], ["Si", 0.8747, 0.6237, 0.393], ["Si", 0.9965, 0.2473, 0.3478], ["Si", 0.2441, 0.9935, 0.3479], ["Si", 0.9999, 0.7487, 0.3486], ["Si", 0.2457, 0.4984, 0.3457], ["Si", 0.4999, 0.2521, 0.3461], ["Si", 0.7499, 0.9963, 0.3462], ["Si", 0.4959, 0.7447, 0.3479], ["Si", 0.7479, 0.4986, 0.3492], ["Si", 0.125, 0.125, 0.3034], ["Si", 0.375, 0.375, 0.3034], ["Si", 0.125, 0.625, 0.3034], ["Si", 0.375, 0.875, 0.3034], ["Si", 0.625, 0.125, 0.3034], ["Si", 0.875, 0.375, 0.3034], ["Si", 0.625, 0.625, 0.3034], ["Si", 0.875, 0.875, 0.3034], ["Si", 0.0, 0.0, 0.2601], ["Si", 0.25, 0.25, 0.2601], ["Si", 0.0, 0.5, 0.2601], ["Si", 0.25, 0.75, 0.2601], ["Si", 0.5, 0.0, 0.2601], ["Si", 0.75, 0.25, 0.2601], ["Si", 0.5, 0.5, 0.2601], ["Si", 0.75, 0.75, 0.2601], ["Si", 0.125, 0.375, 0.2167], ["Si", 0.375, 0.125, 0.2167], ["Si", 0.125, 0.875, 0.2167], ["Si", 0.375, 0.625, 0.2167], ["Si", 0.625, 0.375, 0.2167], ["Si", 0.875, 0.125, 0.2167], ["Si", 0.625, 0.875, 0.2167], ["Si", 0.875, 0.625, 0.2167], ["Si", 0.0, 0.25, 0.1734], ["Si", 0.25, 0.0, 0.1734], ["Si", 0.0, 0.75, 0.1734], ["Si", 0.25, 0.5, 0.1734], ["Si", 0.5, 0.25, 0.1734], ["Si", 0.75, 0.0, 0.1734], ["Si", 0.5, 0.75, 0.1734], ["Si", 0.75, 0.5, 0.1734], ["Si", 0.125, 0.125, 0.13], ["Si", 0.375, 0.375, 0.13], ["Si", 0.125, 0.625, 0.13], ["Si", 0.375, 0.875, 0.13], ["Si", 0.625, 0.125, 0.13], ["Si", 0.875, 0.375, 0.13], ["Si", 0.625, 0.625, 0.13], ["Si", 0.875, 0.875, 0.13], ["Si", 0.0035, 0.9997, 0.0848], ["Si", 0.2487, 0.2517, 0.0857], ["Si", 0.9942, 0.5059, 0.0862], ["Si", 0.2533, 0.7499, 0.0849], ["Si", 0.5011, 0.9979, 0.0876], ["Si", 0.7566, 0.2478, 0.0884], ["Si", 0.4991, 0.5018, 0.0853], ["Si", 0.7501, 0.7502, 0.0848], ["Si", 0.1268, 0.3876, 0.0438], ["Si", 0.3755, 0.1201, 0.0447], ["Si", 0.1291, 0.8761, 0.0403], ["Si", 0.383, 0.631, 0.0382], ["Si", 0.6355, 0.3756, 0.0472], ["Si", 0.8827, 0.1319, 0.0417], ["Si", 0.6275, 0.88, 0.0418], ["Si", 0.8698, 0.627, 0.0385], ["Si", 0.9833, 0.2866, 0.0008], ["Si", 0.2802, 0.9786, 0.998], ["Si", 0.0149, 0.7399, 0.9971], ["Si", 0.2251, 0.5349, 0.9986], ["Si", 0.5261, 0.2316, 0.0095], ["Si", 0.7328, 0.0307, 0.0013], ["Si", 0.4933, 0.7773, 0.9942], ["Si", 0.7605, 0.4757, 0.9963], ["O", 0.2579, 0.2606, 0.5526], ["O", 0.0181, 0.0101, 0.4876], ["O", 0.8437, 0.2254, 0.7279], ["O", 0.4767, 0.0461, 0.5414], ["Zr", 0.5429, 0.1391, 0.6646], ["O", 0.6076, 0.1077, 0.4476], ["Sc", 0.6402, 0.1163, 0.5177], ["O", 0.8896, 0.2369, 0.6364], ["O", 0.6811, 0.4559, 0.5334], ["O", 0.561, 0.738, 0.9501], ["Sc", 0.2162, 0.8472, 0.8275], ["O", 0.678, 0.0739, 0.6315], ["Zr", 0.4872, 0.903, 0.7481], ["O", 0.933, 0.7275, 0.5405], ["O", 0.668, 0.9329, 0.8844], ["O", 0.1181, 0.6339, 0.9844], ["O", 0.2869, 0.7462, 0.4872], ["O", 0.4193, 0.4257, 0.7229], ["Zr", 0.1497, 0.3676, 0.9179], ["Sc", 0.3775, 0.7922, 0.6396], ["O", 0.3006, 0.6813, 0.7652], ["O", 0.7617, 0.4871, 0.8391], ["O", 0.1845, 0.1997, 0.4665], ["O", 0.3426, 0.8799, 0.7037], ["O", 0.3834, 0.8768, 0.983], ["O", 0.449, 0.0368, 0.8855], ["O", 0.8108, 0.6932, 0.8883], ["O", 0.691, 0.5062, 0.9517], ["Sc", 0.4707, 0.369, 0.9162], ["O", 0.7607, 0.004, 0.5369], ["Sc", 0.6001, 0.3861, 0.5848], ["O", 0.4412, 0.489, 0.579], ["Sc", 0.589, 0.3824, 0.7487], ["O", 0.3532, 0.7619, 0.8575], ["O", 0.1099, 0.883, 0.7712], ["Sc", 0.6654, 0.6335, 0.7911], ["O", 0.2327, 0.0085, 0.5417], ["O", 0.1908, 0.1444, 0.622], ["O", 0.1099, 0.8933, 0.674], ["O", 0.0324, 0.4619, 0.8788], ["O", 0.7047, 0.2369, 0.5622], ["Sc", 0.2366, 0.0412, 0.6733], ["O", 0.6718, 0.6905, 0.583], ["O", 0.913, 0.9435, 0.8561], ["O", 0.9932, 0.4971, 0.7927], ["O", 0.6024, 0.2701, 0.8854], ["O", 0.1048, 0.1644, 0.6987], ["Zr", 0.3481, 0.1224, 0.5834], ["O", 0.8902, 0.0146, 0.7673], ["Sc", 0.7668, 0.6244, 0.5342], ["Sc", 0.11, 0.5432, 0.6626], ["Sc", 0.0682, 0.272, 0.6428], ["O", 0.4398, 0.9377, 0.4637], ["O", 0.3662, 0.3598, 0.448], ["Sc", 0.28, 0.3021, 0.7175], ["O", 0.7163, 0.7107, 0.4807], ["O", 0.8284, 0.7423, 0.6609], ["Zr", 0.9943, 0.1679, 0.7512], ["O", 0.317, 0.2778, 0.904], ["Sc", 0.6408, 0.6293, 0.9073], ["O", 0.8434, 0.7009, 0.7852], ["Sc", 0.4208, 0.611, 0.7216], ["Sc", 0.2739, 0.4027, 0.5907], ["Zr", 0.5188, 0.8925, 0.8484], ["Sc", 0.7137, 0.0908, 0.7594], ["Zr", 0.2794, 0.0969, 0.8955], ["O", 0.5547, 0.7333, 0.7485], ["O", 0.3903, 0.7708, 0.5673], ["Sc", 0.9269, 0.5936, 0.85], ["O", 0.8692, 0.8724, 0.4534], ["Zr", 0.1858, 0.7747, 0.7244], ["O", 0.1638, 0.9997, 0.8581], ["Sc", 0.913, 0.5563, 0.7403], ["Zr", 0.9766, 0.8234, 0.6366], ["Zr", 0.1086, 0.3774, 0.8201], ["Zr", 0.3863, 0.6065, 0.5328], ["Sc", 0.8004, 0.3446, 0.6769], ["O", 0.6226, 0.1316, 0.9836], ["O", 0.3816, 0.9858, 0.6299], ["O", 0.1563, 0.2821, 0.7677], ["O", 0.055, 0.2572, 0.9555], ["Zr", 0.9415, 0.8521, 0.8015], ["O", 0.2356, 0.0424, 0.9533], ["O", 0.6247, 0.2764, 0.6954], ["O", 0.2751, 0.6586, 0.6759], ["O", 0.1153, 0.611, 0.4533], ["O", 0.6179, 0.9616, 0.7957], ["O", 0.9582, 0.804, 0.9554], ["Sc", 0.9079, 0.9026, 0.5279], ["O", 0.4653, 0.3136, 0.9733], ["O", 0.728, 0.5022, 0.7363], ["O", 0.3683, 0.1517, 0.6999], ["O", 0.6939, 0.462, 0.6355], ["O", 0.2621, 0.4697, 0.8354], ["O", 0.0944, 0.4386, 0.6057], ["O", 0.9419, 0.2369, 0.8133], ["O", 0.9597, 0.2158, 0.5473], ["O", 0.7783, 0.9954, 0.9533], ["O", 0.466, 0.2456, 0.6116], ["O", 0.8168, 0.1724, 0.8841], ["Zr", 0.4008, 0.5925, 0.8354], ["O", 0.0447, 0.6619, 0.7119], ["Sc", 0.0474, 0.5841, 0.5617], ["O", 0.8724, 0.3784, 0.985], ["Sc", 0.8191, 0.1103, 0.594], ["O", 0.3801, 0.9275, 0.7989], ["O", 0.7549, 0.2429, 0.4795], ["O", 0.5145, 0.6977, 0.6633], ["O", 0.4873, 0.53, 0.8868], ["O", 0.5952, 0.024, 0.7157], ["Sc", 0.1183, 0.1531, 0.5206], ["Sc", 0.8416, 0.8614, 0.9104], ["Sc", 0.9799, 0.1177, 0.8618], ["O", 0.9611, 0.4408, 0.6888], ["O", 0.2258, 0.5367, 0.5448], ["O", 0.9453, 0.441, 0.4765], ["O", 0.0721, 0.6807, 0.6169], ["O", 0.1258, 0.2353, 0.8684], ["O", 0.4756, 0.5461, 0.4816], ["O", 0.6585, 0.2493, 0.7909], ["Sc", 0.6576, 0.0954, 0.9121], ["O", 0.5834, 0.7126, 0.8418], ["O", 0.2631, 0.4751, 0.9522], ["Zr", 0.6817, 0.6476, 0.641], ["O", 0.0515, 0.7397, 0.836], ["Zr", 0.3641, 0.9034, 0.5197], ["O", 0.8932, 0.4966, 0.5599], ["Zr", 0.7426, 0.3063, 0.8449], ["Zr", 0.8461, 0.349, 0.5248], ["O", 0.2194, 0.3863, 0.6661], ["O", 0.9393, 0.951, 0.5929], ["O", 0.5185, 0.518, 0.79]]}, "definitions": "The barrier for holes is the channel's valence edge less the insulator's, and that for electrons is the insulator's conduction edge less the channel's. By our own rule, the glass's valence edge passes over one filled level for every 20 anions, which in oxides usually puts it 0.2 to 0.7 eV under the highest, and with nitrogen can put it further. Its conduction edge passes over up to as many empty levels that are spread over fewer than ten atoms.", "run_times": ["r²SCAN and HSE06 on the channel's crystal in our DFT code (8 atoms): 26 s on 16 vCPUs (Intel Xeon).", "melt, quench and vibrations of the glass with PET-MAD, 6 runs (108 atoms): 1,836 to 2,384 s each on 4 vCPUs (AMD EPYC).", "r²SCAN relaxation of the glass in our DFT code, 6 runs (108 atoms): 117 to 609 s each on 16 vCPUs (AMD EPYC, Intel Xeon).", "levels of the glass in our DFT code, once with HSE06 and twice with dielectric-dependent PBE0, 6 runs (108 atoms): 247 to 283 s each on 16 vCPUs (AMD EPYC).", "melt and quench of the insulator on the channel with PET-MAD, 10 runs (220 atoms): 997 to 1,579 s each on 16 vCPUs (AMD EPYC).", "r²SCAN relaxation of the stack in our DFT code, 10 runs (220 atoms): 108 to 362 s each on 16 vCPUs (AMD EPYC, Intel Xeon)."]}